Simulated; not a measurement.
{"formula": "Ca3Sm2PuN6", "space_group": "C2/m", "property": "effective masses", "method": {"name": "r²SCAN without spin–orbit coupling or phonons, as the bare bands' conductivity masses, averaged over each edge's carriers at 300 K", "program": "Our DFT code and BoltzTraP2 26.3.1", "known_error": "We have no test on magnets or on bands as narrow as its electrons', whose masses depend strongly on the functional, and whose real carriers often hop as small polarons."}, "notes": ["A carrier's mass is the harmonic mean over directions.", "The distance to the next band is the least at one k-point, among the states within 0.1 eV of the edge.", "A density-of-states mass is that of one band with both spins which would hold as many carriers.", "Real 4f levels, which are left out, can lie within the gap, and then take the place of a band edge.", "The moments are held in their order, which a real crystal may have lost at 300 K. Another order, even of nearly the same energy, can halve or double a heavy mass.", "In reality an actinide's 5f bands are much changed by spin–orbit coupling and by correlation, which are left out, so the figures for any edge that is made of them are only a rough guide.", "Coordinates of k are in the reciprocal axes of the conventional cell.", "The remaining notes are on the crystal's structure and ground state.", "Sm is calculated as trivalent, with its 4f electrons held in the core, so their moment and levels are left out. Its PAW file is pslibrary's, regenerated with an added f projector that was set by agreement with VASP.", "Sm's empty 4f level may really lie below the conduction band, and narrow the gap.", "A partly filled 5f shell has several states in r²SCAN, and a calculation can end in one that is up to 0.1 eV per atom above the lowest, with another gap and another ranking of the magnetic orders.", "r²SCAN puts the filled 5f levels of plutonium too high and the empty ones too low, so the real gap may be much wider than r²SCAN's. Spin–orbit coupling, which is left out, splits the 5f bands of plutonium, and may change the band gap markedly.", "r²SCAN can choose the wrong magnetic order, or give one to a crystal that really has none."], "caution": "Some of these results are doubtful; see the notes after them.", "values": {"electron_mass_mₑ": 6.4, "electron_masses_by_direction_mₑ": {"along b": 4.4, "at 7° from [10−1]": 6.1, "at 7° from [101]": 14}, "electron_density_of_states_mass_mₑ": 7.0, "effective_density_of_conduction_states_at_300_K_per_cm3": 4.6e+20, "conduction_bottom_at": "near k = (0, 0.4, 0)", "distance_to_the_next_conduction_band_of_its_spin_eV": 0.03, "distance_to_the_conduction_bottom_of_the_other_spin_eV": 0.56, "hole_mass_mₑ": 1.4, "hole_masses_by_direction_mₑ": {"along a": 1.1, "along b": 1.2, "normal to the ab plane": 2.8}, "hole_density_of_states_mass_mₑ": 1.4, "effective_density_of_valence_states_at_300_K_per_cm3": 4e+19, "valence_top_at": "near k = (0.67, 0, −0.42)", "distance_to_the_next_valence_band_of_its_spin_eV": 0.74, "distance_to_the_valence_top_of_the_other_spin_eV": 0.97}, "structure": {"cell": {"a": 6.064, "b": 10.554, "c": 6.052, "beta": 109.55}, "sites": [["Ca", "2a", 0, 0, 0], ["Ca", "4g", 0, 0.3334, 0], ["Sm", "4h", 0, 0.1695, 0.5], ["Pu", "2d", 0, 0.5, 0.5], ["N", "4i", 0.2812, 0, 0.7106], ["N", "8j", 0.2302, 0.3459, 0.7287]], "relaxed_in": "r²SCAN", "starting_structure": "a calculated one from the Alexandria database"}, "ground_state": {"method": "r²SCAN", "program": "our DFT code", "energy_above_hull_meV_per_atom": 14, "magnetic_order_without_4f_moments": "ferromagnetic", "kind_of_order_is_decided_in_this_method": false}, "notes_on_the_results": {"notes": ["HSE06 puts the conduction bottom at zone-boundary point k = (0.5, 0.5, 0), so the electrons' masses may differ from these.", "The gap of these bands, 0.41 eV, is well under HSE06's, 1.36, so their edges may be other states than the real ones, or have other shapes.", "The remaining notes are on the crystal's structure and ground state.", "The ground state's moments on plutonium are the spins alone, without the orbital moments that spin–orbit coupling brings. The real moments on plutonium, and their order, may be quite different, or they may vanish.", "The magnetic order is undecided, since the lowest states are too close to rank with confidence.", "The gap depends on the order: in r²SCAN and on the same k-points, another state, with opposed spins and no net moment, has a gap that is 0.09 eV wider.", "A further run in VASP shows that spin–orbit coupling may open, close or invert a gap in the ground state."]}, "run_times": {"this_property": ["Our DFT code, r²SCAN single point with band energies, 6 runs (12 atoms, 288 k-points, spin-polarised): from 22 s (bands at 2 k-points) to 2.0 min (bands at 94 k-points) on 16 vCPUs, summing to 6.9 min.", "BoltzTraP2, band interpolation and Boltzmann transport (12 atoms, 5 bands, 607 irreducible k-points): 8 s on 4 vCPUs (Intel Xeon).", "Together these used 1.8 vCPU-hours."]}}